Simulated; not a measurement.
{"formula": "K2PtCl6", "space_group": "Fm-3m", "property": "point defect", "of": {"defect": "interstitial K"}, "method": {"name": "r²SCAN+rVV10 supercell at one k-point, searched from several starting structures in PBEsol, corrected for its size, and set against HSE06's band edges", "program": "VASP 6.6.1, with our DFT code for the band edges and the permittivity, and pydefect 0.10.1 for the correction"}, "notes": ["Charges from +1 to −1 were calculated, in a supercell of 54 atoms whose images lie 11.8 Å apart. There, at one mean-value k-point, away from Γ, VASP relaxed seven defect structures with PBEsol, and then, with r²SCAN+rVV10, the best at each charge that the defect held. A relaxation stops, often at its first step in the second functional, once it is predicted to gain under 4 meV more in the first or 8 meV in the second, and that gain is counted. One that runs out of steps may have up to 50 meV left. The size correction (after Kumagai and Oba) uses a static permittivity of 6.7.", "Only its likeliest places were calculated, so a lower one may have been missed. Only the nearest neighbours are listed, so longer bonds may be left out. In such a compound of Pt, HSE06's gap may be too wide as well as too narrow, and the levels' depths err with it. The edges' error also passes into the formation energies of charged states, and of those with a shallow or localised carrier.", "The remaining notes are on the crystal's structure and ground state.", "In our tests on compounds of Rh, Ir, Pd, Pt or Au with oxygen or a halogen, the gap in r²SCAN+rVV10 was typically 30 to 50% narrower than HSE06's, which may itself be too wide.", "With spin–orbit coupling a gap in r²SCAN+rVV10 is usually too narrow, so it needn't be nearer the real one than the gap without."], "values": {"host_band_gap_eV": 3.07, "stable_charges": [1, 0], "further_charges_may_be_stable": true, "transition_levels": [{"charges": "+1/0", "above_valence_band_eV": 2.21, "below_conduction_band_eV": 0.86, "kind": "electron localised at the defect"}], "formation_energy_with_fermi_level_at_valence_band_top_eV": {"+1": -0.17, "0": 2.03}, "formation_energy_with_fermi_level_in_mid_gap_eV": 1.36, "growth_for_these_energies": {"chemical_potentials_from_elements_at_0_K_eV": {"K": -3.44}, "in_equilibrium_with": ["elemental Pt", "solid KCl from the Materials Project"]}, "unpaired_electrons": {"+1": 0, "0": 1}, "capture_of_a_carrier": {"charge_before": 0, "captures": "hole", "zero_phonon_line_eV": 2.21, "relaxation_energy_eV": 0.9, "mean_phonon_energy_meV": 26, "huang_rhys_factor": 34.6, "classical_barrier_to_nonradiative_capture_eV": 0.47, "emission_peak_if_radiative_eV": 1.3, "emission_width_at_300_K_eV": 0.53}}, "structure": {"cell": {"a": 9.661}, "sites": [["K", "8c", 0.25, 0.25, 0.25], ["Pt", "4a", 0, 0, 0], ["Cl", "24e", 0.2407, 0, 0]], "relaxed_in": "r²SCAN+rVV10", "starting_structure": "a measured one from the Crystallography Open Database"}, "ground_state": {"method": "r²SCAN+rVV10", "program": "our DFT code", "energy_above_hull_meV_per_atom": 0, "magnetic_order": "none"}, "notes_on_the_results": {"notes": ["Aligned by the mean electrostatic potential, HSE06's valence-band top lies 0.73 eV below r²SCAN+rVV10's, and its conduction-band bottom 0.40 eV above r²SCAN+rVV10's, whose gap is 1.93 eV with the supercell's settings. These values leave out spin–orbit coupling, which narrows the ground state's gap by 0.13 eV. Unless it is said below, a deep level stays put while those edges move, so its depth changes by that edge's shift.", "At the level (+1/0) the electron is localised on a single Pt (one with 6 Cl neighbours). Its energy is taken from the orbital that it fills, in the distorted cell with that orbital empty, since r²SCAN would spread it out, and moves with the conduction-band bottom from r²SCAN to HSE06. It isn't known whether the defect can turn negative, since no starting structure put a second electron into the first one's distortion.", "At a charge of +1, it has 7 Cl at 2.86 to 3.20 Å and 1 K at 2.88 Å, and one K atom has moved 1.2 Å away from it. At a charge of 0 the defect has the localised electron. 49% of its orbital is on one Pt, with 36% in all on two Cl nearby. The Pt's 6 bonds to Cl, of 2.30 to 2.37 Å, lengthen by between 0.00 and 0.26 Å.", "By these energies the crystal can't form from Cl₂ at 1000 K and 1 bar (−1.20 eV for Cl), so the growth that needs the least of that gas is taken, whether or not it is the best. From its element at 0 K, whatever else that would form, it costs 3.45 eV less.", "At a charge of 0 the defect can capture a hole from the valence-band top, which frees 2.21 eV. The atoms then move, by 6.6 amu^½ Å in mass-weighted distance, and give 0.90 eV to phonons, so the emission peaks at 1.30 eV. Of that relaxation, 0.25 eV is the correction for the cell's size, mostly for the ions' polarisation beyond it. The motion and its forces are only those within the cell. By the forces that set off that motion, the phonons' mean energy is 26 meV, and so the Huang–Rhys factor is 35. That makes the band 0.36 eV wide at half its height in the cold, and 0.53 eV at 300 K. The two states' parabolas cross 0.47 eV up, which is the classical barrier to capture without light. Any error in HSE06's gap passes into these energies. Stiff modes rule the phonons' mean energy, so the Huang–Rhys factor is a lower bound. The hole is taken from its band's edge, though by this method it first traps itself in this crystal, by perhaps 0.23 eV, which would lower the zero-phonon line by as much. In our tests in GaN, this method's emission peaks were 0.15 to 0.9 eV too low.", "By this method an electron also traps itself in the perfect crystal, by 0.26 eV, so no more than the rest of its depth binds it to the defect.", "With the Fermi level less than 0.17 eV above the valence-band top its energy is below zero, so it would form until it had pushed the Fermi level back.", "The remaining notes are on the crystal's structure and ground state.", "An estimate puts this formula's other structure higher. It rests on a stored DFT result in our DFT code's r²SCAN, shifted by a fit to the scale of our DFT code's r²SCAN+rVV10. Only the shift depends on a structure that a learned potential relaxed."], "on_the_method": {"known_error": "This sort of defect wasn't checked systematically, but donors' levels deeper than 0.1 eV were 0.4 eV from measured ones on average, and anion vacancies' 0.6 eV; formation energies were 0.5 eV off for Schottky and Frenkel pairs, nearly all in halides, and a like calculation of neutral oxygen vacancies was 0.8 eV off."}}, "run_times": {"this_property": ["Our DFT code, r²SCAN single point, 2 runs (9 atoms): 4 s (4×4×4 k-mesh) and 6 s (6×6×6 k-mesh) on 4 vCPUs (AMD EPYC).", "Our DFT code, r²SCAN single point with band energies, 2 runs (9 atoms, 4×4×4 k-mesh): 5 s (bands at 20 k-points) and 6 s (bands at 3 k-points) on 4 vCPUs (AMD EPYC).", "Our DFT code, HSE06 single point (9 atoms, 4×4×4 k-mesh): 14 s on 16 vCPUs (Intel Xeon).", "Our DFT code, r²SCAN single point with band energies (9 atoms, 5×5×5 k-mesh, bands at 4 k-points): 5 s on 4 vCPUs (Intel Xeon).", "Our DFT code, r²SCAN DFPT Γ-point phonons, permittivity and Born charges with their ground state (9 atoms, 4×4×4 k-mesh, further k-points of its own for the field's response): 19 s on 16 vCPUs (Intel Xeon).", "pydefect, finite-size charge corrections, 9 runs: 2 to 3 s each on 4 vCPUs, summing to 22 s.", "Its runs, timed or not, include those on the perfect crystal, and any on an element, but not those behind its hull of competing phases."]}}